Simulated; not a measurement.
{"formula": "K3Hg2Cl2F5", "space_group": "I4/mmm", "property": "orbital make-up of the electronic states", "method": {"name": "r²SCAN, with Löwdin's projections of the states", "program": "our DFT code", "known_error": "In our tests on 61 crystals, our DFT code and VASP agreed within 0.05 eV on a centre and 1 point on a share nine times in ten, but another choice of orbitals often changes a share by 10 to 60% of itself, and typically moves a centre by 0.1 eV, or by 0.3 for an early metal's d and 0.7 for a metal's p."}, "notes": ["Our DFT code projects the states on free atoms' orbitals, made orthogonal by Löwdin's method, and our own script averages over energy, so counts and shares are approximate.", "A shell's centre is the mean energy of the middle 80% of its filled states, over all its element's atoms, and its marks are the means around their 10% and 90% points. Its count includes its share of the bonds, so a formally empty shell has one too.", "What a shell has below the lowest energy that is counted, as in the 2s bands of N, O and F, is left out, so its count can be short.", "Energies are from the valence-band top, and states are counted down to −12 eV, or −17 for K 3p and Hg 5d. A shell may have gaps between its marks, so its centre is a mean and needn't be a level. Weight in a distant band can pull a mark far out, and the centre too.", "The shares of the highest filled and the lowest empty state are means over any states that are degenerate with them. Those within 0.3 eV can differ, since a flatter band nearby can outweigh that state.", "These states are calculated without spin–orbit coupling, which would split Hg 5d.", "The remaining notes are on the crystal's structure and ground state.", "The gap of a halide in r²SCAN is typically 25 to 35% too narrow, by our tests."], "caution": "Some of these results are doubtful; see the notes after them.", "structure": {"cell": {"a": 4.602, "c": 23.669}, "sites": [["K", "2a", 0, 0, 0], ["K", "4e", 0, 0, 0.1637], ["Hg", "4e", 0, 0, 0.4058], ["Cl", "4e", 0, 0, 0.3], ["F", "2b", 0, 0, 0.5], ["F", "8g", 0, 0.5, 0.0864]], "relaxed_in": "r²SCAN", "starting_structure": "a calculated one from the Alexandria database"}, "values": {"filled_shells": {"K 3p": {"electrons_per_atom": 6.0, "centre_eV": -12.06, "lower_mark_eV": -12.1, "upper_mark_eV": -11.9}, "Hg 5d": {"electrons_per_atom": 9.9, "centre_eV": -4.65, "lower_mark_eV": -6.0, "upper_mark_eV": -1.7}, "Cl 3p": {"electrons_per_atom": 5.6, "centre_eV": -1.78, "lower_mark_eV": -3.8, "upper_mark_eV": -1.0}, "F 2p": {"electrons_per_atom": 5.8, "centre_eV": -2.84, "lower_mark_eV": -5.4, "upper_mark_eV": -1.6}}, "shares_within_0.3_eV_of_the_valence_band_top_percent": {"F 2p": 46, "Hg 5d": 32, "Cl 3p": 21, "the rest": 2}, "shares_within_0.3_eV_of_the_conduction_band_bottom_percent": {"Cl 3p": 15, "F 2p": 2, "Hg 5d": 1, "the rest": 82}, "shares_of_the_highest_filled_state_percent": {"F 2p": 43, "Hg 5d": 31, "Cl 3p": 25, "the rest": 1}, "shares_of_the_lowest_empty_state_percent": {"Cl 3p": 14, "Hg 5d": 1, "the rest": 85}}, "ground_state": {"method": "r²SCAN", "program": "our DFT code", "energy_above_hull_meV_per_atom": 20, "magnetic_order": "none"}, "notes_on_the_results": {"notes": ["The highest energy at which K 3p holds most of the states is −11.89 eV, and the next band begins 5.60 eV above that.", "The rest of the states lies in shells that aren't named, such as most elements' outer s, or in no orbital, as between the atoms. At the conduction-band bottom it is so large that the named shells are a poor description. Most metals' empty p shells aren't projected on, so their neighbours' counts and shares take in part of that weight."]}, "run_times": {"this_property": ["Our DFT code, r²SCAN single point with density of states (12 atoms, 6×6×6 k-mesh, 12×12×12 k-mesh for the density of states): 33 s on 16 vCPUs (Intel Xeon)."]}}